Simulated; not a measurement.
{"formula": "C2H7N9O3", "space_group": "P-1", "property": "electric field gradients and quadrupole couplings", "method": {"name": "r²SCAN+rVV10", "program": "dft", "known_error": "In our tests on 74 crystals, 83 quadrupole couplings of various elements lay typically 10% from the measured ones, and within 25% four times in five, though small ones can be far off."}, "notes": ["The gradients are for atoms at rest. Vzz is the tensor's principal value of largest size. A coupling is the size of eQVzz/h, for the isotope's tabulated quadrupole moment Q (Stone, IAEA, INDC(NDS)-0833, 2021). A site's number counts its element's sites in the structure's order.", "Our tests had no ²H, and no ¹⁴N in a molecule. Where water or a CH₃, NH₃ or NH₄ group turns, a measured coupling is an average, and can be far smaller.", "The remaining notes are on the crystal's structure and ground state.", "In a crystal of molecules, the gap in r²SCAN+rVV10 was typically 35 to 45% narrower than by G₀W₀ in our tests."], "caution": "Some of these results are doubtful; see the notes after them.", "values": {"sites": {"C1": {"Vzz_1e21_V_per_m2": -0.77, "asymmetry": 0.32}, "C2": {"Vzz_1e21_V_per_m2": -1.53, "asymmetry": 0.54}, "H1": {"Vzz_1e21_V_per_m2": 3.59, "asymmetry": 0.1, "isotope": "2H", "quadrupole_coupling_size_MHz": 0.248, "highest_NQR_line_MHz": 0.192}, "H2": {"Vzz_1e21_V_per_m2": 1.71, "asymmetry": 0.19, "isotope": "2H", "quadrupole_coupling_size_MHz": 0.118, "highest_NQR_line_MHz": 0.094}, "H3": {"Vzz_1e21_V_per_m2": 3.38, "asymmetry": 0.12, "isotope": "2H", "quadrupole_coupling_size_MHz": 0.233, "highest_NQR_line_MHz": 0.182}, "H4": {"Vzz_1e21_V_per_m2": 2.32, "asymmetry": 0.31, "isotope": "2H", "quadrupole_coupling_size_MHz": 0.16, "highest_NQR_line_MHz": 0.133}, "H5": {"Vzz_1e21_V_per_m2": 2.84, "asymmetry": 0.09, "isotope": "2H", "quadrupole_coupling_size_MHz": 0.197, "highest_NQR_line_MHz": 0.152}, "H6": {"Vzz_1e21_V_per_m2": 2.29, "asymmetry": 0.11, "isotope": "2H", "quadrupole_coupling_size_MHz": 0.158, "highest_NQR_line_MHz": 0.123}, "H7": {"Vzz_1e21_V_per_m2": 2.83, "asymmetry": 0.08, "isotope": "2H", "quadrupole_coupling_size_MHz": 0.196, "highest_NQR_line_MHz": 0.151}, "O1": {"Vzz_1e21_V_per_m2": -12.7, "asymmetry": 0.8, "isotope": "17O", "quadrupole_coupling_size_MHz": 7.88, "highest_NQR_line_MHz": 2.15}, "O2": {"Vzz_1e21_V_per_m2": 25.1, "asymmetry": 0.26, "isotope": "17O", "quadrupole_coupling_size_MHz": 15.6, "highest_NQR_line_MHz": 4.6}, "O3": {"Vzz_1e21_V_per_m2": 26.3, "asymmetry": 0.68, "isotope": "17O", "quadrupole_coupling_size_MHz": 16.2, "highest_NQR_line_MHz": 4.53}, "N1": {"Vzz_1e21_V_per_m2": 5.16, "asymmetry": 0.39, "Vzz_axis": "at 80° to the line to its nearest atom, an H", "isotope": "14N", "quadrupole_coupling_size_MHz": 2.55, "highest_NQR_line_MHz": 2.17}, "N2": {"Vzz_1e21_V_per_m2": 7.66, "asymmetry": 0.89, "Vzz_axis": "at 22° to its shortest bond (to N)", "isotope": "14N", "quadrupole_coupling_size_MHz": 3.79, "highest_NQR_line_MHz": 3.69}, "N3": {"Vzz_1e21_V_per_m2": -4.81, "asymmetry": 0.19, "Vzz_axis": "at 90° to its shortest bond (to O)", "isotope": "14N", "quadrupole_coupling_size_MHz": 2.38, "highest_NQR_line_MHz": 1.9}, "N4": {"Vzz_1e21_V_per_m2": -9.56, "asymmetry": 0.54, "Vzz_axis": "at 46° to its shortest bond (to N)", "isotope": "14N", "quadrupole_coupling_size_MHz": 4.73, "highest_NQR_line_MHz": 4.18}, "N5": {"Vzz_1e21_V_per_m2": 8.14, "asymmetry": 0.82, "Vzz_axis": "at 32° to its shortest bond (to N)", "isotope": "14N", "quadrupole_coupling_size_MHz": 4.02, "highest_NQR_line_MHz": 3.84}, "N6": {"Vzz_1e21_V_per_m2": -7.09, "asymmetry": 0.73, "Vzz_axis": "at 65° to its shortest bond (to N)", "isotope": "14N", "quadrupole_coupling_size_MHz": 3.5, "highest_NQR_line_MHz": 3.27}, "N7": {"Vzz_1e21_V_per_m2": -9.59, "asymmetry": 0.39, "Vzz_axis": "at 53° to its shortest bond (to N)", "isotope": "14N", "quadrupole_coupling_size_MHz": 4.74, "highest_NQR_line_MHz": 4.02}, "N8": {"Vzz_1e21_V_per_m2": -7.78, "asymmetry": 0.6, "Vzz_axis": "at 43° to its shortest bond (to C)", "isotope": "14N", "quadrupole_coupling_size_MHz": 3.84, "highest_NQR_line_MHz": 3.46}, "N9": {"Vzz_1e21_V_per_m2": 8.69, "asymmetry": 0.1, "Vzz_axis": "towards a neighbouring O", "isotope": "14N", "quadrupole_coupling_size_MHz": 4.29, "highest_NQR_line_MHz": 3.33}}}, "structure": {"cell": {"a": 6.676, "b": 7.802, "c": 8.187, "alpha": 104.64, "beta": 102.14, "gamma": 110.72}, "sites": [["C", "2i", 0.2419, 0.0861, 0.4519], ["C", "2i", 0.2481, 0.2695, 0.5518], ["H", "2i", 0.0113, 0.3194, 0.0816], ["H", "2i", 0.2042, 0.4117, 0.3586], ["H", "2i", 0.215, 0.5182, 0.1413], ["H", "2i", 0.2702, 0.9457, 0.7312], ["H", "2i", 0.2902, 0.1324, 0.0719], ["H", "2i", 0.3085, 0.217, 0.8986], ["H", "2i", 0.4711, 0.8067, 0.9827], ["O", "2i", 0.1724, 0.3893, 0.1538], ["O", "2i", 0.2391, 0.7461, 0.1134], ["O", "2i", 0.2691, 0.9381, 0.8524], ["N", "2i", 0.232, 0.4097, 0.4912], ["N", "2i", 0.2302, 0.0275, 0.2802], ["N", "2i", 0.2388, 0.855, 0.2586], ["N", "2i", 0.248, 0.5562, 0.6284], ["N", "2i", 0.2521, 0.8073, 0.4031], ["N", "2i", 0.2546, 0.9554, 0.5275], ["N", "2i", 0.2728, 0.5053, 0.7671], ["N", "2i", 0.2735, 0.3275, 0.7251], ["N", "2i", 0.3545, 0.1341, 0.9683]], "relaxed_in": "r²SCAN+rVV10", "starting_structure": "a calculated one from the Materials Cloud three-dimensional crystals database, as copied in the data set Massive Atomic Diversity"}, "ground_state": {"method": "r²SCAN+rVV10", "program": "dft", "energy_above_hull_meV_per_atom": 389, "magnetic_order": "none"}, "notes_on_the_results": {"notes": ["By Löwdin's projections, N4's p orbital along the axis of Vzz holds 1.47 electrons, and the two across it 1.05 each on average; N7's p orbital along the axis of Vzz holds 1.48 electrons, and the two across it 1.05 each on average; N9's p orbital along the axis of Vzz holds 1.01 electrons, and the two across it 1.42 each on average. These counts move charge from anions to cations, so they compare only between sites with like neighbours, and to about 0.03 electron. In our tests such counts followed large changes of a gradient, but not always those of about 10%.", "Where the asymmetry is near 1, Vzz's sign and axis say little."]}, "run_times": {"this_property": ["r²SCAN+rVV10 single point with electric field gradients (42 atoms, 120 k-points): 34 s on 16 vCPUs (Intel Xeon).", "r²SCAN+rVV10 single point (42 atoms, 120 k-points): 42 s on 16 vCPUs (Intel Xeon).", "Together these used 20 vCPU-minutes."]}}